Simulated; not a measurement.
{"formula": "La3CuGeSe7", "space_group": "P6_3", "property": "relaxed structure and ground state", "method": {"name": "r²SCAN+D4", "program": "dft", "in_general": "The crystal is relaxed with density functional theory in a plane-wave PAW code, using r²SCAN+D4, with spin. That is r²SCAN, a meta-GGA functional, with the D4 correction for dispersion forces. DFT starts from a learned potential's guess (PET-MAD or PET-OMat) where that lies near the starting structure, and from the starting structure too where the guess goes far. A few collinear magnetic orders are tried wherever a moment survives, and the relaxation keeps the starting symmetry unless such an order lowers it. All this is at 0 K, for perfectly ordered crystals, without zero-point energy, spin–orbit coupling or a Hubbard U. D4 adds an attraction between pairs of atoms, whose strength goes by their elements, their numbers of neighbours and their estimated charges, and a term for triples. For many elements the pairs' strength can change abruptly with the number of neighbours, which put steps of up to 40 meV per atom in the energies of their measured crystals as we scaled the cells. Such steps turned up with Be, Na, Mg, K, Ca, Cr, Mn, Fe, Co, Ni, Rb, Sr, Tc, Ru, Pd, In, Sn, Cs, Ba, Eu, Re, Os, Tl and Pb, though seldom with some of them. Smaller ones, of up to about 7 meV per atom, also turned up with some of the other elements, most often Mo and W."}, "values": {"volume_Å3_per_atom": 25.63, "density_g_per_cm3": 5.97, "formation_energy_eV_per_atom": -1.646, "band_gap_eV": 1.55, "least_direct_gap_eV": 1.59, "magnetic_order": "none"}, "structure": {"cell": {"a": 10.733, "c": 6.164}, "sites": [["La", "6c", 0.1301, 0.356, 0], ["Cu", "2a", 0, 0, 0.028], ["Ge", "2b", "1/3", "2/3", 0.4148], ["Se", "2b", "1/3", "2/3", 0.7917], ["Se", "6c", 0.0921, 0.2519, 0.5171], ["Se", "6c", 0.1013, 0.5804, 0.2639]], "relaxed_in": "r²SCAN+D4", "starting_structure": "a measured one from the Crystallography Open Database", "before_relaxation": {"space_group": "P6_3", "cell": {"a": 10.725, "c": 6.133}, "sites": [["La", "6c", 0.1296, 0.3563, 0], ["Cu", "2a", 0, 0, 0.0308], ["Ge", "2b", "1/3", "2/3", 0.4151], ["Se", "2b", "1/3", "2/3", 0.794], ["Se", "6c", 0.0925, 0.2543, 0.5158], ["Se", "6c", 0.1014, 0.5807, 0.2646]]}}, "measured": ["Measured at an unlisted temperature: a = 10.725 Å and c = 6.133 Å (Journal of Alloys and Compounds 335, 5, 2002; COD 1531982). The relaxed volume is 0.7% larger. In the measured cell, the relaxed fractional coordinates put every atom within 0.03 Å of its measured place."], "notes_on_the_results": {"notes": ["Relaxed La₃CuGeSe₇: space group P6_3, 24 atoms in the primitive cell, 25.63 Å³ per atom, 5.97 g/cm³", "Neighbours: La has 8 Se at 2.98 to 3.33 Å and 1 Cu at 3.35 Å. Cu has 3 Se at 2.37 Å, 2 Cu at 3.08 Å and 3 La at 3.35 Å [CuSe₃ trigonal plane]. Ge has 4 Se (1 at 2.32 and 3 at 2.37 Å) [GeSe₄ tetrahedron, angles 106 to 113°]. Se1 has 1 Ge at 2.32 Å and 3 La at 3.20 Å. Se2 has 1 Cu at 2.37 Å and 4 La at 2.98 to 3.33 Å. Se3 has 1 Ge at 2.37 Å and 3 La (1 at 3.05, 1 at 3.15 and 1 at 3.23 Å). The shortest La–Ge distance is 3.89 Å.", "Formation energy: −1.646 eV per atom, from double hcp La (space group P6_3/mmc), fcc Cu (space group Fm-3m), Ge (space group Fd-3m) and trigonal Se (space group P3_121).", "Magnetism: no moments survive from a start with parallel spins.", "Band gap (r²SCAN+D4): 1.55 eV, indirect, from a point near k = (0, 0, 0.14) to a point near k = (0, 0, 0.35). At their nearest, the two edges' k-points lie 0.21 Å⁻¹ apart. The least direct gap is 1.59 eV, at a point near k = (0, 0, 0.32). Here k is in the reciprocal axes of the conventional cell."]}, "run_times": {"this_calculation": ["The learned potential PET-MAD, first guess at the structure, which DFT may not use (24 atoms): 16 s on 4 vCPUs (Intel Xeon).", "r²SCAN+D4 single point, 2 runs (24 atoms): 18 s (36 k-points, spin-polarised) and 18 s (96 k-points) on 16 vCPUs (AMD EPYC).", "r²SCAN+D4 relaxation (24 atoms, 36 k-points, 6 steps): 20 s on 16 vCPUs (AMD EPYC).", "r²SCAN+D4 single point with band energies, 2 runs (24 atoms, 36 k-points): 22 s (bands at 18 k-points) and 34 s (bands at 38 k-points) on 16 vCPUs (AMD EPYC).", "Together these used 31 vCPU-minutes."]}}